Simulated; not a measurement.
{"formula": "K2ZnSi2O6", "space_group": "C222_1", "property": "relaxed structure and formation energy", "method": {"name": "r²SCAN", "program": "dft", "known_error": "On oxides and halides in our tests, it missed measured formation enthalpies by 0.07 eV per atom and volumes by 1% on average. Its competing phases and elements may have used one too. Put on one zero, their energies agreed within 0.13 meV per atom in nine of ten, but about one magnetic run in fifty ended in another state."}, "notes": ["A learned potential took the relaxation's first steps, and DFT finished it. No distortion of lower symmetry was looked for, except any that an order of spins or orbitals brings, so the crystal may be unstable against one.", "The hull is built from a list of measured and predicted phases of these elements, in the same method. Most of those were relaxed by a learned potential and then loosely by DFT, which in a few left the potential's cell as it was.", "A label such as O1 counts that element's sites, in the structure's order.", "The formation energy is relative to bcc K, hcp Zn, diamond Si and O₂ molecules.", "Our list of phases has no other structure of this formula, so none was compared.", "The gap in r²SCAN is typically 20 to 30% too narrow, by our tests."], "values": {"formation_energy_eV_per_atom": -2.577, "energy_above_hull_meV_per_atom": 0, "cohesive_energy_eV_per_atom": 5.26, "band_gap_eV": 4.69, "gap_is_direct": false, "least_direct_gap_eV": 4.71, "density_g_per_cm3": 3.13, "volume_Å3_per_atom": 14.25, "magnetic_order": "none", "dimensions_of_bonding": 3, "is_polar": false, "nearest_neighbours_Å": {"Si–O": 1.61, "Zn–O": 1.92, "K–O": 2.73}, "neighbours": {"K": "9 O at 2.73 to 3.29 Å and 2 Si at 3.30 and 3.35 Å [1 more O at 3.73 Å]", "Zn": "4 O (2 at 1.92 and 2 at 1.96 Å) [ZnO₄ tetrahedron, angles 104 to 112°]", "Si": "4 O (2 at 1.61, 1 at 1.65 and 1 at 1.68 Å) [SiO₄ tetrahedron, angles 106 to 114°]", "O1": "2 Si at 1.68 Å (118° apart) and 4 K (2 at 3.15 and 2 at 3.27 Å)", "O2": "2 Si at 1.65 Å (135° apart) and 2 K at 3.29 Å", "O3 and O4": "1 Si at 1.61 Å, 1 Zn at 1.92 to 1.96 Å (Si–O–Zn 124 to 129°) and 3 K at 2.73 to 2.97 Å"}, "shortest_distances_of_other_pairs_Å": {"Si–Si": 2.88, "Zn–Si": 3.15, "K–Zn": 3.31, "K–K": 3.67}, "lowest_mixture_of_other_formulas": [{"formula": "K2ZnSi3O8", "space_group": "P2_1", "share_of_atoms": 0.636, "formation_energy_eV_per_atom": -2.685, "structure_is_by_analogy": true}, {"formula": "K2ZnSiO4", "space_group": "Pca2_1", "share_of_atoms": 0.364, "formation_energy_eV_per_atom": -2.341, "structure_is_from": "the Materials Project"}], "energy_above_that_mixture_meV_per_atom": -17}, "measured": ["Measured at 293 K: a = 6.298 Å, b = 9.554 Å and c = 10.450 Å (Hogrefe and Czank, Acta Crystallographica C, 1995; COD 2003884). The relaxed volume is 0.2% smaller. In the measured cell, the relaxed fractional coordinates put every atom within 0.02 Å of its measured place.", "Measured: volume 14.29 Å³/atom (293 K, diffraction)."], "structure": {"cell": {"a": 6.297, "b": 9.543, "c": 10.438}, "sites": [["K", "8c", 0.1089, 0.1736, 0.4248], ["Zn", "4b", 0, 0.8057, 0.25], ["Si", "8c", 0.1528, 0.4835, 0.637], ["O", "4a", 0.4844, 0, 0], ["O", "4b", 0, 0.451, 0.25], ["O", "8c", 0.1385, 0.0794, 0.8765], ["O", "8c", 0.2006, 0.3208, 0.6644]], "relaxed_in": "r²SCAN", "before_relaxation": {"source": "a measured one from the Crystallography Open Database", "space_group": "C222_1", "cell": {"a": 6.298, "b": 9.554, "c": 10.45}, "sites": [["K", "8c", 0.1092, 0.1727, 0.4245], ["Zn", "4b", 0, 0.8071, 0.25], ["Si", "8c", 0.1519, 0.4827, 0.6367], ["O", "4a", 0.4849, 0, 0], ["O", "4b", 0, 0.4519, 0.25], ["O", "8c", 0.1397, 0.078, 0.876], ["O", "8c", 0.1981, 0.3205, 0.6638]]}}, "notes_on_the_results": {"notes": ["Through its 4 O, Zn shares corners with 4 Si. Through its 4 O, Si shares corners with 2 Zn and 2 Si (Si–O–Si 118 to 135°). That count leaves out K.", "The relaxed crystal is itself among the listed phases, one from the Materials Project, and the Materials Project or the COD lists a sample in its space group.", "No moments survive from a start with parallel spins.", "The band gap is indirect, from the zone-boundary point k = (0, 1, 0) to Γ. The least direct gap lies at Γ. Here k is in the reciprocal axes of the conventional cell."]}, "run_times": {"relaxation_and_ground_state": ["r²SCAN single point (22 atoms, 32 k-points, spin-polarised): 26 s on 4 vCPUs (AMD EPYC).", "r²SCAN single point (22 atoms, 144 k-points): 11 s on 16 vCPUs (AMD EPYC).", "r²SCAN relaxation (22 atoms, 32 k-points, 5 steps): 11 s on 16 vCPUs (AMD EPYC).", "r²SCAN single point with band energies (22 atoms, 32 k-points, bands at 56 k-points): 14 s on 16 vCPUs (AMD EPYC).", "r²SCAN single point with band energies (22 atoms, 32 k-points, bands at 8 k-points): 12 s on 4 vCPUs (AMD EPYC).", "Together these used 12 vCPU-minutes."]}}